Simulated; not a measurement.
{"formula": "ScNiAs", "space_group": "Pnma", "property": "relaxed structure and formation energy", "method": {"name": "r²SCAN", "program": "dft", "known_error": "On compounds other than oxides and halides in our tests, it missed measured formation enthalpies by 0.06 eV per atom and volumes by 1.6% on average. Its competing phases and elements may have used any of our builds. Put on one zero, their energies agreed within 0.13 meV per atom in nine of ten, but about one magnetic run in fifty ended in another state."}, "notes": ["A learned potential took the relaxation's first steps, and DFT finished it. No distortion of lower symmetry was looked for, except any that an order of spins or orbitals brings, so the crystal may be unstable against one.", "The hull is built from a list of measured and predicted phases of these elements, in the same method. Most of those were relaxed by a learned potential and then loosely by DFT, which in a few left the potential's cell as it was.", "In our tests the cohesive energies of 22 transition metals missed by 0.4 eV per atom on average, and a compound carries its elements' errors in proportion.", "The formation energy is relative to hcp Sc (ferromagnetic in r²SCAN, unlike the real metal; the moments lower that metal by about 40 meV per Sc atom), ferromagnetic fcc Ni and black As (not its usual form)."], "caution": "Some of these results are doubtful; see the notes after them.", "values": {"formation_energy_eV_per_atom": -1.091, "energy_above_hull_meV_per_atom": 0, "cohesive_energy_eV_per_atom": 4.94, "band_gap_eV": 0.0, "states_at_fermi_level_per_eV_per_atom": 0.05, "unenhanced_sommerfeld_coefficient_mJ_per_K2_per_mol_of_atoms": 0.12, "density_g_per_cm3": 6.52, "volume_Å3_per_atom": 15.15, "magnetic_order": "none", "dimensions_of_bonding": 3, "is_polar": false, "nearest_neighbours_Å": {"Ni–As": 2.41, "Sc–As": 2.72}, "neighbours": {"Sc": "5 As (3 at 2.72 and 2 at 2.77 Å), 6 Ni at 2.78 to 3.10 Å and 4 Sc at 3.37 Å [1 more As at 3.51 Å]", "Ni": "4 As (2 at 2.41, 1 at 2.46 and 1 at 2.48 Å), 2 Ni at 2.78 Å and 6 Sc at 2.78 to 3.10 Å [NiAs₄ tetrahedron, angles 100 to 114°]", "As": "4 Ni (2 at 2.41, 1 at 2.46 and 1 at 2.48 Å) and 5 Sc (3 at 2.72 and 2 at 2.77 Å)"}, "lowest_mixture_of_other_formulas": [{"formula": "ScAs", "space_group": "Fm-3m", "share_of_atoms": 0.667, "formation_energy_eV_per_atom": -1.593, "structure_is_from": "the Materials Project"}, {"formula": "Ni", "share_of_atoms": 0.333}], "energy_above_that_mixture_meV_per_atom": -28}, "structure": {"cell": {"a": 6.523, "b": 3.862, "c": 7.217}, "sites": [["Sc", "4c", 0.0203, 0.25, 0.1908], ["Ni", "4c", 0.1371, 0.25, 0.5614], ["As", "4c", 0.2613, 0.25, 0.8832]], "relaxed_in": "r²SCAN", "before_relaxation": {"source": "a calculated one from the Open Quantum Materials Database", "space_group": "Pnma", "cell": {"a": 6.516, "b": 3.869, "c": 7.27}, "sites": [["Sc", "4c", 0.0216, 0.25, 0.1885], ["Ni", "4c", 0.1388, 0.25, 0.5606], ["As", "4c", 0.2617, 0.25, 0.8812]]}}, "notes_on_the_results": {"notes": ["The states at the Fermi level are averaged over about 0.1 eV. Its bands overlap so little that this average may be what gives it most of them, so they and the Sommerfeld coefficient are only rough.", "Through its 5 As, Sc shares edges with 6 Sc and 6 Ni, and corners with 8 Sc (Sc–As–Sc 135 to 138°) and 8 Ni. Through its 4 As, Ni shares edges with 6 Sc and 2 Ni, and corners with 8 Sc and 8 Ni (Ni–As–Ni 106 to 126°).", "Another structure of this formula, one built by analogy with a form of ScNiSb, in space group F-43m, lies 7 meV per atom above the crystal.", "The relaxed crystal is itself among the listed phases, one built by analogy with a form of ScNiP.", "No lower state came from starting with parallel spins.", "It has no gap, as the valence and conduction bands overlap, by at least 0.20 eV.", "Its bands, in r²SCAN, touch or overlap only slightly, and that functional can close a real gap."]}, "run_times": {"relaxation_and_ground_state": ["The learned potential PET-OMat, first guess at the structure, which DFT may not use (12 atoms): 12 s on 4 vCPUs (AMD EPYC).", "r²SCAN single point, 4 runs (12 atoms): from 11 s (200 k-points, light settings) to 23 s (200 k-points, spin-polarised, light settings) on 4 vCPUs (AMD EPYC), summing to 64 s.", "r²SCAN single point (12 atoms, 500 k-points): 9 s on 16 vCPUs (AMD EPYC).", "r²SCAN relaxation (12 atoms, 224 k-points, 7 steps): 17 s on 16 vCPUs (AMD EPYC).", "r²SCAN single point with band energies, 2 runs (12 atoms, 128 k-points): 11 s (bands at 139 k-points) and 24 s (bands at 693 k-points) on 16 vCPUs (AMD EPYC).", "r²SCAN single point with band energies, 2 runs (12 atoms, 128 k-points): 17 s (bands at 17 k-points) and 18 s (bands at 26 k-points) on 4 vCPUs (AMD EPYC).", "Together these used 24 vCPU-minutes."]}}